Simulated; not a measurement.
{"material": "amorphous SiO₂/largely crystalline HfO₂ with an oxide layer of 50% Lu and 50% Pa", "family": "dipole layers between amorphous silica and largely crystalline hafnia", "design": {"dopant": "Lu", "codopant": "Pa", "share": 50}, "added_cations_1e14_per_cm2": {"Lu": 3.63, "Pa": 3.63}, "method": "Learned potentials made this structure. NEP89 quenched the two films, and PET-MAD relaxed them, and then, with every mass set to 25 u, melted the middle of the stack at 5000 K, held it at 3200 K for 4.5 ps, cooled it to 1400 K in 9 ps and then to 100 K, and relaxed it. r²SCAN at 500 eV (PAW, Γ point, dipole correction) then relaxed it for up to 12 steps, towards 0.12 eV/Å. Atoms tagged 0 stayed where the potentials put them, and those tagged 2 moved as one body. The undoped stacks' and crystalline oxides' values were calculated beforehand in the DFT code, with the same PAW files. A threshold shift is the vacuum step of a blank, which is the same stack with a layer of HfO₂, less this stack's.", "check_against_measurements": "This method missed its check: for six elements, differences between mean shifts were 0.32 V off, where 0.25 was allowed and predicting no change gives 0.44. That supports a large change's direction, and not its size. The other quantities are unchecked. No measured shift was compared for Lu. No measured shift was compared for Pa.", "limits": "There is no silicon channel, gate metal or fixed charge, and the layer was put at the interface by hand. The potentials have no explicit long-range electrostatics. PET-MAD's energies favour large dipoles more than r²SCAN's do, so it probably exaggerates differences between layers. The slab's free faces can set its gap. The melt's height is fixed by an assumed volume for each oxide, which the added thickness mostly repeats.", "note": "This is one small glass. Its step scatters from glass to glass by 0.6 to 1.2 V, depending on the layer, so only the mean of many is a prediction. A state's shares are as the DFT code divides it among the atoms, and another division would give other shares.", "zero_of_the_shifts": "The blank only adds HfO₂ to HfO₂, which should shift nothing, yet its vacuum step lies 0.26 ± 0.05 V from that of the stack with no layer, for an unknown cause. So the zero of these shifts is unsure by about that much, and those from the blank were mostly more negative than the measured ones.", "threshold_shift_of_all_cells_V": {"mean": 0.011, "standard_error": 0.061, "cells": 128, "mean_from_the_stack_with_no_layer": 0.276}, "r2SCAN": {"vacuum_step_hafnia_less_silica_eV": -2.003, "slab_gap_eV": 2.899, "highest_filled_state_shares": {"O": 0.92, "Si": 0.02, "Hf": 0.0, "Pa": 0.01, "Lu": 0.04}, "lowest_empty_state_shares": {"O": 0.1, "Si": 0.0, "Hf": 0.01, "Pa": 0.88, "Lu": 0.0}, "threshold_shift_V": 0.912, "largest_force_left_eV_per_angstrom": 0.072, "dopants": {"Lu": {"effective_coordination_number": 5.15, "oxygen_bond_angstrom": 2.21, "share_of_its_oxygens_on_Si": 0.3, "share_of_its_oxygens_on_Hf": 0.6}, "Pa": {"effective_coordination_number": 5.84, "oxygen_bond_angstrom": 2.2, "share_of_its_oxygens_on_Si": 0.26, "share_of_its_oxygens_on_Hf": 0.65}}, "Si_O_Si_bridges": 42, "oxygens_on_one_Si": 12, "O_O_bonds": 0}, "structure_from_the_learned_potentials": {"cell_angstrom": [10.5, 10.5, 29.0], "elements": "O O O Si O O Si Si O O O O O O Si O O Si Si O O O Si O O Si Si Si Si O O O Si Si O O O O O O O O O Si O Si O O O O O O Si Si Si O Si O Si O Si O O Si O Si Si O O O O O O O Hf Hf O O O Hf O O O Hf O Hf Hf O O O O Hf O Hf O O Hf O Hf O Hf O O Hf O Hf O O O O O O Hf O O O O Hf Hf Hf O O O O O Hf O Hf O O O Hf Hf Hf O O Hf O Hf O O O O O O O O O Pa O Lu O O O O Lu Lu O O O Pa O Pa O Lu O Pa O", "tags": "010101000100110001111001111100000010100001110011001100111000000011110011212111122111122221111111211112222122122221112211222111121211211221221121111111111111111111111111", "positions_angstrom": [[1.491, 1.993, 8.635], [2.275, 4.536, 9.93], [9.067, 2.102, 5.129], [5.95, 9.697, 10.698], [9.126, 8.83, 7.287], [3.416, 5.676, 12.0], [10.117, 4.784, 8.011], [3.852, 3.66, 6.298], [1.049, 8.034, 7.353], [4.952, 8.618, 10.033], [8.272, 7.332, 5.286], [5.706, 0.946, 7.856], [7.167, 2.066, 9.682], [0.329, 10.157, 8.802], [5.2, 6.271, 6.912], [8.322, 10.027, 5.091], [3.523, 3.583, 7.858], [0.502, 1.046, 9.631], [2.386, 5.949, 10.755], [8.415, 1.218, 12.083], [9.133, 6.163, 11.515], [2.605, 4.09, 5.386], [10.39, 8.672, 8.289], [0.8, 0.724, 11.215], [8.34, 3.698, 11.36], [8.375, 2.179, 10.763], [6.601, 8.411, 13.347], [9.664, 4.653, 11.18], [1.323, 4.971, 5.76], [8.034, 4.657, 5.483], [4.728, 7.453, 5.907], [4.507, 6.543, 8.36], [7.152, 0.854, 8.607], [3.943, 8.838, 6.202], [2.734, 7.278, 9.879], [4.949, 4.838, 6.208], [10.055, 4.714, 9.589], [9.481, 3.463, 7.307], [6.614, 1.457, 5.41], [8.233, 0.871, 7.388], [0.058, 4.29, 5.021], [7.072, 10.044, 9.556], [3.185, 1.916, 12.669], [3.938, 7.895, 9.02], [1.112, 4.947, 7.388], [1.286, 8.006, 5.741], [9.62, 1.887, 9.763], [3.667, 2.326, 10.132], [4.82, 10.1, 5.776], [6.773, 6.34, 7.174], [0.336, 4.011, 12.054], [10.089, 7.779, 9.598], [9.26, 3.594, 5.69], [5.319, 1.043, 6.266], [2.671, 3.122, 9.146], [10.101, 6.389, 14.607], [4.385, 1.926, 11.521], [9.29, 6.03, 7.371], [9.034, 8.709, 5.662], [0.013, 8.662, 5.013], [8.076, 6.075, 6.29], [2.578, 8.879, 5.352], [1.52, 6.485, 5.263], [8.101, 0.973, 5.765], [6.837, 9.028, 11.877], [8.489, 6.246, 14.619], [10.182, 7.375, 11.175], [9.964, 8.664, 12.113], [3.565, 8.89, 7.782], [4.25, 2.17, 5.87], [5.037, 0.406, 11.313], [4.344, 9.851, 15.818], [6.843, 5.318, 23.281], [2.546, 1.664, 18.809], [4.131, 5.556, 23.381], [6.228, 8.74, 19.121], [7.635, 1.94, 15.452], [3.563, 10.295, 21.115], [1.065, 6.564, 11.473], [4.248, 1.653, 23.42], [8.155, 0.204, 23.423], [5.063, 2.73, 19.789], [8.039, 4.676, 14.684], [0.881, 8.22, 18.874], [9.356, 9.968, 15.08], [6.912, 7.246, 22.594], [1.349, 3.512, 21.812], [5.209, 7.268, 23.814], [10.429, 3.436, 23.4], [0.941, 10.054, 19.91], [6.259, 0.098, 19.878], [1.118, 6.299, 15.896], [5.272, 1.682, 17.394], [4.238, 3.168, 16.225], [8.381, 1.242, 21.004], [10.205, 6.816, 19.347], [9.505, 9.026, 23.216], [2.176, 7.195, 20.314], [3.977, 8.126, 16.843], [5.222, 6.827, 15.926], [4.225, 0.846, 19.458], [7.971, 8.004, 23.987], [8.258, 6.129, 21.45], [9.121, 5.055, 22.975], [5.638, 1.902, 21.987], [6.569, 3.014, 18.552], [2.662, 2.062, 22.339], [4.841, 5.343, 21.566], [0.199, 1.778, 17.4], [2.277, 4.968, 22.818], [2.926, 10.445, 23.58], [8.43, 8.959, 21.506], [6.333, 3.824, 21.833], [8.112, 1.788, 18.072], [9.506, 9.587, 18.346], [2.718, 7.503, 15.245], [10.204, 6.715, 23.46], [4.12, 8.882, 23.05], [9.006, 5.303, 19.655], [6.172, 0.351, 15.896], [4.578, 3.603, 23.895], [5.439, 10.463, 23.541], [7.966, 3.243, 22.879], [10.134, 3.509, 19.278], [2.142, 4.174, 20.036], [8.93, 8.835, 16.565], [0.408, 4.519, 16.737], [9.332, 1.748, 22.757], [5.048, 7.057, 18.447], [0.153, 0.298, 23.368], [6.749, 9.558, 14.474], [6.653, 6.106, 17.332], [6.775, 0.063, 21.915], [1.492, 3.28, 18.288], [7.486, 7.02, 18.924], [2.824, 7.296, 23.276], [1.634, 0.166, 21.847], [5.612, 4.371, 17.427], [1.241, 6.773, 22.069], [5.746, 8.717, 21.647], [0.364, 1.756, 21.257], [10.458, 5.076, 21.399], [0.783, 8.742, 22.183], [6.944, 9.35, 17.312], [1.401, 10.277, 13.877], [7.373, 4.001, 20.173], [10.318, 2.385, 14.462], [5.08, 7.819, 13.306], [9.733, 1.031, 19.259], [5.008, 4.303, 14.7], [6.62, 3.116, 13.75], [5.189, 1.696, 14.749], [2.396, 7.158, 17.78], [5.555, 2.893, 12.028], [0.211, 7.906, 16.857], [1.581, 3.257, 13.504], [3.434, 5.744, 19.3], [2.63, 2.303, 15.449], [3.032, 4.343, 17.493], [2.217, 5.052, 14.568], [9.316, 3.04, 16.179], [4.387, 9.474, 18.473], [4.001, 6.166, 13.991], [8.108, 4.604, 17.769], [3.266, 0.593, 14.386], [8.084, 6.964, 16.087], [10.131, 0.102, 13.045], [7.609, 7.151, 13.601]]}, "structure_after_r2SCAN": {"cell_angstrom": [10.5, 10.5, 29.0], "elements": "O O O Si O O Si Si O O O O O O Si O O Si Si O O O Si O O Si Si Si Si O O O Si Si O O O O O O O O O Si O Si O O O O O O Si Si Si O Si O Si O Si O O Si O Si Si O O O O O O O Hf Hf O O O Hf O O O Hf O Hf Hf O O O O Hf O Hf O O Hf O Hf O Hf O O Hf O Hf O O O O O O Hf O O O O Hf Hf Hf O O O O O Hf O Hf O O O Hf Hf Hf O O Hf O Hf O O O O O O O O O Pa O Lu O O O O Lu Lu O O O Pa O Pa O Lu O Pa O", "tags": "010101000100110001111001111100000010100001110011001100111000000011110011212111122111122221111111211112222122122221112211222111121211211221221121111111111111111111111111", "positions_angstrom": [[1.491, 1.993, 8.635], [2.271, 4.449, 9.914], [9.067, 2.102, 5.129], [6.032, 9.578, 10.614], [9.126, 8.83, 7.287], [3.594, 5.666, 11.737], [10.117, 4.784, 8.011], [3.852, 3.66, 6.298], [1.049, 8.034, 7.353], [4.928, 8.571, 10.026], [8.272, 7.332, 5.286], [5.706, 0.946, 7.856], [7.167, 2.05, 9.683], [0.338, 10.143, 8.825], [5.2, 6.271, 6.912], [8.322, 10.027, 5.091], [3.523, 3.583, 7.858], [0.525, 1.04, 9.619], [2.417, 5.907, 10.638], [8.333, 1.25, 12.11], [9.204, 6.098, 11.488], [2.605, 4.09, 5.386], [10.39, 8.672, 8.289], [0.83, 0.755, 11.212], [8.361, 3.667, 11.353], [8.384, 2.146, 10.743], [6.773, 8.137, 13.105], [9.718, 4.589, 11.163], [1.323, 4.971, 5.76], [8.034, 4.657, 5.483], [4.728, 7.453, 5.907], [4.507, 6.543, 8.36], [7.152, 0.854, 8.607], [3.943, 8.838, 6.202], [2.654, 7.263, 9.766], [4.949, 4.838, 6.208], [10.078, 4.659, 9.581], [9.481, 3.463, 7.307], [6.614, 1.457, 5.41], [8.233, 0.871, 7.388], [0.058, 4.29, 5.021], [7.115, 9.995, 9.474], [3.305, 1.747, 12.507], [3.912, 7.883, 8.995], [1.112, 4.947, 7.388], [1.286, 8.006, 5.741], [9.62, 1.842, 9.761], [3.718, 2.191, 10.012], [4.82, 10.1, 5.776], [6.773, 6.34, 7.174], [0.375, 3.916, 12.019], [10.117, 7.744, 9.584], [9.26, 3.594, 5.69], [5.319, 1.043, 6.266], [2.695, 3.066, 9.118], [10.318, 6.19, 14.286], [4.494, 1.823, 11.375], [9.29, 6.03, 7.371], [9.034, 8.709, 5.662], [0.013, 8.662, 5.013], [8.076, 6.075, 6.29], [2.578, 8.879, 5.352], [1.52, 6.485, 5.263], [8.101, 0.973, 5.765], [7.001, 8.804, 11.658], [8.715, 5.968, 14.322], [10.252, 7.304, 11.142], [10.026, 8.579, 12.101], [3.565, 8.89, 7.782], [4.25, 2.17, 5.87], [5.188, 0.307, 11.295], [4.595, 9.559, 15.502], [7.059, 4.926, 22.873], [2.787, 1.321, 18.43], [4.347, 5.163, 22.973], [6.44, 8.377, 18.798], [7.804, 1.723, 15.183], [3.797, 9.924, 20.734], [1.128, 6.479, 11.438], [4.463, 1.261, 23.013], [8.371, -0.188, 23.015], [5.296, 2.43, 19.452], [8.332, 4.383, 14.406], [1.135, 7.858, 18.526], [9.522, 9.837, 15.011], [7.128, 6.854, 22.187], [1.565, 3.119, 21.404], [5.425, 6.876, 23.406], [10.644, 3.044, 22.992], [1.226, 9.704, 19.501], [6.469, -0.236, 19.496], [1.372, 6.031, 15.554], [5.508, 1.344, 17.085], [4.53, 2.864, 15.868], [8.61, 0.856, 20.591], [10.45, 6.465, 19.009], [9.721, 8.634, 22.808], [2.433, 6.822, 19.939], [4.206, 7.829, 16.516], [5.464, 6.55, 15.598], [4.454, 0.509, 19.098], [8.187, 7.612, 23.58], [8.474, 5.736, 21.042], [9.337, 4.663, 22.567], [5.854, 1.51, 21.58], [6.799, 2.652, 18.213], [2.877, 1.67, 21.931], [5.057, 4.95, 21.158], [0.42, 1.446, 17.032], [2.493, 4.576, 22.41], [3.142, 10.052, 23.172], [8.646, 8.567, 21.098], [6.549, 3.432, 21.425], [8.383, 1.449, 17.702], [9.691, 9.22, 18.1], [2.984, 7.212, 14.901], [10.42, 6.323, 23.053], [4.336, 8.49, 22.642], [9.24, 4.952, 19.272], [6.425, 0.063, 15.597], [4.794, 3.211, 23.488], [5.655, 10.071, 23.133], [8.182, 2.85, 22.471], [10.369, 3.154, 18.807], [2.35, 3.801, 19.625], [9.132, 8.513, 16.324], [0.643, 4.207, 16.313], [9.548, 1.355, 22.35], [5.273, 6.725, 18.098], [0.369, -0.094, 22.96], [7.054, 9.268, 14.212], [6.852, 5.765, 16.973], [6.991, -0.33, 21.507], [1.779, 2.937, 17.84], [7.708, 6.654, 18.559], [3.04, 6.904, 22.868], [1.85, -0.226, 21.439], [5.825, 4.037, 17.154], [1.456, 6.381, 21.661], [5.961, 8.325, 21.24], [0.578, 1.374, 20.838], [10.661, 4.666, 20.984], [0.998, 8.35, 21.776], [7.142, 9.02, 16.999], [1.51, 10.14, 13.713], [7.647, 3.61, 19.803], [10.471, 2.062, 14.181], [5.224, 7.653, 13.079], [10.006, 0.689, 18.884], [5.314, 4.056, 14.433], [6.939, 2.821, 13.392], [5.406, 1.4, 14.438], [2.617, 6.795, 17.401], [5.603, 2.868, 11.83], [0.455, 7.631, 16.53], [1.719, 3.01, 13.309], [3.697, 5.356, 18.935], [2.841, 2.025, 15.245], [3.29, 4.054, 17.121], [2.493, 4.792, 14.248], [9.489, 2.762, 15.951], [4.592, 9.135, 18.144], [4.288, 5.887, 13.696], [8.33, 4.254, 17.38], [3.452, 0.304, 14.124], [8.322, 6.647, 15.8], [10.199, 0.013, 13.004], [7.677, 6.805, 13.381]]}, "run_times": ["melt and quench of 2 cells with the learned potential PET-MAD, 64 runs (168 atoms): 2,762 to 5,632 s each on 4 vCPUs (AMD EPYC, Intel Xeon).", "r²SCAN relaxation, 128 runs (168 atoms): 359 to 2,607 s each on 16 vCPUs (AMD EPYC, Intel Xeon).", "HSE06 single point, 4 runs (168 atoms): 468 to 1,078 s each on 16 vCPUs (AMD EPYC, Intel Xeon)."]}